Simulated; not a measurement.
{"formula": "AuNb2Se6", "space_group": "C2/m", "property": "orbital make-up of the electronic states", "method": {"name": "r²SCAN+rVV10, with Löwdin's projections of the states", "program": "our DFT code", "known_error": "In our tests on 61 crystals, our DFT code and VASP agreed within 0.05 eV on a centre and 1 point on a share nine times in ten, but another choice of orbitals often changes a share by 10 to 60% of itself, and typically moves a centre by 0.1 eV, or by 0.3 for an early metal's d and 0.7 for a metal's p."}, "notes": ["Our DFT code projects the states on free atoms' orbitals, made orthogonal by Löwdin's method, and our own script averages over energy, so counts and shares are approximate.", "A shell's centre is the mean energy of the middle 80% of its filled states, over all its element's atoms, and its marks are the means around their 10% and 90% points. Its count includes its share of the bonds, so a formally empty shell has one too.", "Energies are from the Fermi level, and states are counted down to −12 eV, or −17 for Nb 4d and Se 4p. A shell may have gaps between its marks, so its centre is a mean and needn't be a level. Weight in a distant band can pull a mark far out, and the centre too.", "Densities of states are of both spins, and are converged to about 5%, except beside narrow peaks and in dips. Those at the Fermi level are averaged over about 0.1 eV, so beside a steep edge they take in its tail.", "The rest of the states lies in shells that aren't named, such as most elements' outer s, or in no orbital, as between the atoms. Most metals' empty p shells aren't projected on, so their neighbours' counts and shares take in part of that weight.", "These states are calculated without spin–orbit coupling, which would split Au 5d and Se 4p."], "structure": {"cell": {"a": 12.597, "b": 3.423, "c": 10.543, "beta": 116.24}, "sites": [["Au", "2a", 0, 0, 0], ["Nb", "4i", 0.3176, 0, 0.7083], ["Se", "4i", 0.01, 0, 0.2435], ["Se", "4i", 0.223, 0, 0.131], ["Se", "4i", 0.3413, 0, 0.46]], "relaxed_in": "r²SCAN+rVV10", "starting_structure": "a calculated one from the Alexandria database"}, "values": {"filled_shells": {"Au 5d": {"electrons_per_atom": 9.3, "centre_eV": -5.45, "lower_mark_eV": -6.6, "upper_mark_eV": -3.3}, "Nb 4d": {"electrons_per_atom": 4.0, "centre_eV": null, "lower_mark_eV": null, "upper_mark_eV": -1.1}, "Se 4p": {"electrons_per_atom": 4.3, "centre_eV": -3.46, "lower_mark_eV": -6.0, "upper_mark_eV": -1.4}}, "states_at_the_fermi_level_per_eV_per_atom": 0.34, "mean_states_per_eV_per_atom_in_ranges_from_the_fermi_level": {"−1.5 to 0 eV": 0.31, "−0.3 to 0 eV": 0.26, "0 to 0.3 eV": 0.34, "0 to 1.5 eV": 0.48}, "shares_at_the_fermi_level_percent": {"Se 4p": 53, "Nb 4d": 33, "Au 5d": 8, "the rest": 6}, "states_at_the_fermi_level_per_eV_per_atom_of_its_element": {"Au 5d": 0.25, "Nb 4d": 0.5, "Se 4p": 0.27}}, "ground_state": {"method": "r²SCAN+rVV10", "program": "our DFT code", "energy_above_hull_meV_per_atom": 20, "magnetic_order": "none"}, "notes_on_the_results": {"notes": ["Part of Nb 4d lies far down, among the s bands, which pull its lower mark down to −9.3 eV, and can pull its centre too, which comes out at −3.46 eV, so neither is given as a value.", "Within 1.5 eV of the Fermi level the density of states, per eV and atom and averaged over about 0.1 eV, is highest (0.69) at +0.90 eV. Within 1.5 eV of the Fermi level it is lowest (0.15) at −0.30 eV."]}, "run_times": {"this_property": ["Our DFT code, r²SCAN+rVV10 single point with density of states (9 atoms, 11×11×11 k-mesh, 20×20×20 k-mesh for the density of states): 3.2 min on 16 vCPUs (AMD EPYC)."]}}